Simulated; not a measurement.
{"formula": "C10H10F2O6", "space_group": "P-1", "property": "electric field gradients and quadrupole couplings", "method": {"name": "r²SCAN+rVV10", "program": "dft", "known_error": "In our tests on 74 crystals, 83 quadrupole couplings of various elements lay typically 10% from the measured ones, and within 25% four times in five, though small ones can be far off."}, "notes": ["The gradients are for atoms at rest. Vzz is the tensor's principal value of largest size. A coupling is the size of eQVzz/h, for the isotope's tabulated quadrupole moment Q (Stone, IAEA, INDC(NDS)-0833, 2021). A site's number counts its element's sites in the structure's order.", "Our tests had no ²H. Where water or a CH₃, NH₃ or NH₄ group turns, a measured coupling is an average, and can be far smaller.", "The remaining notes are on the crystal's structure and ground state.", "In a crystal of molecules, the gap in r²SCAN+rVV10 was typically 35 to 45% narrower than by G₀W₀ in our tests."], "caution": "Some of these results are doubtful; see the notes after them.", "structure": {"cell": {"a": 7.257, "b": 7.378, "c": 9.942, "alpha": 76.73, "beta": 77.93, "gamma": 87.95}, "sites": [["C", "2i", 0.0602, 0.3359, 0.2465], ["C", "2i", 0.0659, 0.986, 0.7409], ["C", "2i", 0.1149, 0.7807, 0.7446], ["C", "2i", 0.1811, 0.0832, 0.8111], ["C", "2i", 0.1844, 0.5782, 0.3229], ["C", "2i", 0.2139, 0.6927, 0.8657], ["C", "2i", 0.2324, 0.9534, 0.5248], ["C", "2i", 0.3276, 0.4849, 0.4049], ["C", "2i", 0.3234, 0.0042, 0.8675], ["C", "2i", 0.3819, 0.8069, 0.8705], ["H", "2i", 0.0852, -0.0033, 0.2257], ["H", "2i", 0.1131, 0.688, 0.3696], ["H", "2i", 0.1464, 0.2276, 0.8103], ["H", "2i", 0.2461, 0.6312, 0.2115], ["H", "2i", 0.2646, 0.4382, 0.5167], ["H", "2i", 0.3922, 0.3671, 0.3648], ["H", "2i", 0.4067, 0.0833, 0.9136], ["H", "2i", 0.4378, 0.5873, 0.3939], ["H", "2i", 0.4327, 0.3312, 0.0344], ["H", "2i", 0.492, 0.8039, 0.7772], ["O", "2i", 0.0285, 0.4508, 0.3319], ["O", "2i", 0.1132, 0.066, 0.5881], ["O", "2i", 0.205, 0.3205, 0.1645], ["O", "2i", 0.2487, 0.7887, 0.6155], ["O", "2i", 0.3129, 0.9902, 0.4037], ["O", "2i", 0.4474, 0.7256, 0.9946], ["F", "2i", 0.0856, 0.6742, 0.9894], ["F", "2i", 0.2688, 0.5174, 0.853]], "relaxed_in": "r²SCAN+rVV10", "starting_structure": "a measured one from the Crystallography Open Database"}, "values": {"sites": {"C1": {"Vzz_1e21_V_per_m2": 3.08, "asymmetry": 0.82}, "C2": {"Vzz_1e21_V_per_m2": 4.75, "asymmetry": 0.46}, "C3": {"Vzz_1e21_V_per_m2": 3.81, "asymmetry": 0.11}, "C4": {"Vzz_1e21_V_per_m2": 2.1, "asymmetry": 0.95}, "C5": {"Vzz_1e21_V_per_m2": 5.77, "asymmetry": 0.17}, "C6": {"Vzz_1e21_V_per_m2": -4.8, "asymmetry": 0.73}, "C7": {"Vzz_1e21_V_per_m2": -2.7, "asymmetry": 0.43}, "C8": {"Vzz_1e21_V_per_m2": 0.88, "asymmetry": 0.24}, "C9": {"Vzz_1e21_V_per_m2": 3.38, "asymmetry": 0.52}, "C10": {"Vzz_1e21_V_per_m2": 3.12, "asymmetry": 0.55}, "H1": {"Vzz_1e21_V_per_m2": 2.62, "asymmetry": 0.03, "isotope": "2H", "quadrupole_coupling_size_MHz": 0.181, "highest_NQR_line_MHz": 0.137}, "H2": {"Vzz_1e21_V_per_m2": 2.76, "asymmetry": 0.08, "isotope": "2H", "quadrupole_coupling_size_MHz": 0.19, "highest_NQR_line_MHz": 0.147}, "H3": {"Vzz_1e21_V_per_m2": 2.85, "asymmetry": 0.08, "isotope": "2H", "quadrupole_coupling_size_MHz": 0.197, "highest_NQR_line_MHz": 0.151}, "H4": {"Vzz_1e21_V_per_m2": 2.58, "asymmetry": 0.09, "isotope": "2H", "quadrupole_coupling_size_MHz": 0.178, "highest_NQR_line_MHz": 0.138}, "H5": {"Vzz_1e21_V_per_m2": 2.82, "asymmetry": 0.04, "isotope": "2H", "quadrupole_coupling_size_MHz": 0.195, "highest_NQR_line_MHz": 0.148}, "H6": {"Vzz_1e21_V_per_m2": 2.86, "asymmetry": 0.03, "isotope": "2H", "quadrupole_coupling_size_MHz": 0.198, "highest_NQR_line_MHz": 0.15}, "H7": {"Vzz_1e21_V_per_m2": 2.69, "asymmetry": 0.06, "isotope": "2H", "quadrupole_coupling_size_MHz": 0.186, "highest_NQR_line_MHz": 0.142}, "H8": {"Vzz_1e21_V_per_m2": 2.81, "asymmetry": 0.03, "isotope": "2H", "quadrupole_coupling_size_MHz": 0.194, "highest_NQR_line_MHz": 0.147}, "H9": {"Vzz_1e21_V_per_m2": 3.87, "asymmetry": 0.15, "isotope": "2H", "quadrupole_coupling_size_MHz": 0.267, "highest_NQR_line_MHz": 0.211}, "H10": {"Vzz_1e21_V_per_m2": 2.55, "asymmetry": 0.06, "isotope": "2H", "quadrupole_coupling_size_MHz": 0.176, "highest_NQR_line_MHz": 0.135}, "O1": {"Vzz_1e21_V_per_m2": 14.6, "asymmetry": 0.19, "Vzz_axis": "at 31° to its shortest bond (to C)", "isotope": "17O", "quadrupole_coupling_size_MHz": 9.06, "highest_NQR_line_MHz": 2.7}, "O2": {"Vzz_1e21_V_per_m2": 15.6, "asymmetry": 0.72, "Vzz_axis": "at 35° to its shortest bond (to C)", "isotope": "17O", "quadrupole_coupling_size_MHz": 9.66, "highest_NQR_line_MHz": 2.68}, "O3": {"Vzz_1e21_V_per_m2": -14.5, "asymmetry": 0.1, "Vzz_axis": "at 90° to its shortest bond (to C)", "isotope": "17O", "quadrupole_coupling_size_MHz": 8.98, "highest_NQR_line_MHz": 2.69}, "O4": {"Vzz_1e21_V_per_m2": 16.4, "asymmetry": 0.68, "Vzz_axis": "at 37° to its shortest bond (to C)", "isotope": "17O", "quadrupole_coupling_size_MHz": 10.1, "highest_NQR_line_MHz": 2.82}, "O5": {"Vzz_1e21_V_per_m2": -13.2, "asymmetry": 0.29, "Vzz_axis": "at 90° to its shortest bond (to C)", "isotope": "17O", "quadrupole_coupling_size_MHz": 8.15, "highest_NQR_line_MHz": 2.4}, "O6": {"Vzz_1e21_V_per_m2": 16.8, "asymmetry": 0.98, "isotope": "17O", "quadrupole_coupling_size_MHz": 10.4, "highest_NQR_line_MHz": 2.75}, "F1": {"Vzz_1e21_V_per_m2": 28.1, "asymmetry": 0.09}, "F2": {"Vzz_1e21_V_per_m2": 27.6, "asymmetry": 0.06}}}, "ground_state": {"method": "r²SCAN+rVV10", "program": "dft", "energy_above_hull_meV_per_atom": 267, "magnetic_order": "none"}, "notes_on_the_results": {"notes": ["By Löwdin's projections, O2's p orbital along the axis of Vzz holds 1.27 electrons, and the two across it 1.70 each on average; O4's p orbital along the axis of Vzz holds 1.26 electrons, and the two across it 1.71 each on average; O6's p orbital along the axis of Vzz holds 1.31 electrons, and the two across it 1.79 each on average. These counts move charge from anions to cations, so they compare only between sites with like neighbours, and to about 0.03 electron. In our tests such counts followed large changes of a gradient, but not always those of about 10%.", "Where the asymmetry is near 1, Vzz's sign and axis say little.", "The remaining notes are on the crystal's structure and ground state.", "Its volume ends 5% smaller than in the measured structure from which it began. The calculation leaves out thermal and zero-point expansion."]}, "run_times": {"this_property": ["r²SCAN+rVV10 single point with electric field gradients (56 atoms, 75 k-points): 25 s on 16 vCPUs (Intel Xeon).", "r²SCAN+rVV10 single point (56 atoms, 75 k-points): 38 s on 16 vCPUs (Intel Xeon).", "Together these used 17 vCPU-minutes."]}}